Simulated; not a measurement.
{"formula": "Zn2MoO4(SeO3)", "space_group": "P2_1", "property": "relaxed structure and ground state", "method": {"name": "r²SCAN", "program": "dft", "in_general": "The crystal is relaxed with density functional theory in a plane-wave PAW code, using r²SCAN, a meta-GGA functional, with spin. DFT starts from a learned potential's guess (PET-MAD or PET-OMat) where that lies near the starting structure, and from the starting structure too where the guess goes far. A few collinear magnetic orders are tried wherever a moment survives, and the relaxation keeps the starting symmetry unless such an order lowers it. All this is at 0 K, for perfectly ordered crystals, without zero-point energy, spin–orbit coupling, a Hubbard U or long-range dispersion forces."}, "structure": {"cell": {"a": 5.146, "b": 8.321, "c": 7.228, "beta": 98.66}, "sites": [["Zn", "2a", 0.0345, 0, 0.2726], ["Zn", "2a", 0.4394, 0.1767, 0.9853], ["Mo", "2a", 0.4272, 0.665, 0.4836], ["Se", "2a", 0.0391, 0.8783, 0.8854], ["O", "2a", 0.1664, 0.3426, 0.9512], ["O", "2a", 0.2043, 0.6993, 0.8799], ["O", "2a", 0.2206, 0.514, 0.5517], ["O", "2a", 0.2522, 0.846, 0.4498], ["O", "2a", 0.2594, 0.9773, 0.0489], ["O", "2a", 0.2946, 0.1869, 0.338], ["O", "2a", 0.478, 0.109, 0.7327]], "relaxed_in": "r²SCAN", "starting_structure": "a measured one from the Crystallography Open Database", "before_relaxation": {"space_group": "P2_1", "cell": {"a": 5.181, "b": 8.324, "c": 7.154, "beta": 98.41}, "sites": [["Zn", "2a", 0.0326, 0, 0.2727], ["Zn", "2a", 0.4387, 0.1808, 0.9939], ["Mo", "2a", 0.4259, 0.6681, 0.4849], ["Se", "2a", 0.0429, 0.8792, 0.8822], ["O", "2a", 0.1622, 0.3446, 0.9532], ["O", "2a", 0.2018, 0.6987, 0.8757], ["O", "2a", 0.2207, 0.5145, 0.5447], ["O", "2a", 0.2507, 0.8475, 0.4551], ["O", "2a", 0.2667, 0.9731, 0.0444], ["O", "2a", 0.304, 0.1872, 0.3297], ["O", "2a", 0.4735, 0.1173, 0.7305]]}}, "values": {"volume_Å3_per_atom": 13.91, "density_g_per_cm3": 4.53, "formation_energy_eV_per_atom": -1.624, "cohesive_energy_eV_per_atom": 4.44, "band_gap_eV": 4.16, "least_direct_gap_eV": 4.16, "magnetic_order": "none"}, "measured": ["Measured at 293 K: a = 5.181 Å, b = 8.324 Å, c = 7.154 Å and β = 98.41° (Nguyen et al., Inorganic Chemistry, 2011; COD 4325286). The relaxed volume is 0.2% larger. In the measured cell, the relaxed fractional coordinates put every atom within 0.09 Å of its measured place."], "notes_on_the_results": {"notes": ["Relaxed Zn₂MoO₄(SeO₃): space group P2_1, 22 atoms in the primitive cell, 13.91 Å³ per atom, 4.53 g/cm³", "Neighbours: Zn1 has 6 O at 1.96 to 2.25 Å [ZnO₆ octahedron, uneven bonds, angles 69 to 106°]. Zn2 has 5 O (4 at 1.95 to 1.99 and 1 at 2.76 Å) [1 more O at 2.97 Å]. Mo has 4 O at 1.75 to 1.79 Å [MoO₄ tetrahedron]. Se has 3 O (2 at 1.72 and 1 at 1.73 Å) [SeO₃ trigonal pyramid]. O1 and O2 have 1 Se at 1.72 to 1.73 Å and 2 Zn (1 at 1.95 to 1.96 and 1 at 2.21 to 2.25 Å). O3, O4 and O7 have 1 Mo at 1.75 to 1.77 Å and 1 Zn at 1.95 to 2.03 Å (Mo–O–Zn 136 to 149°). O5 has 1 Se at 1.72 Å and 2 Zn at 1.99 and 2.13 Å. O6 has 1 Mo at 1.79 Å and 2 Zn at 2.06 and 2.76 Å. The shortest Zn–Mo distance is 3.35 Å and Zn–Zn 3.48 Å.", "Formation energy: −1.624 eV per atom, from hcp Zn (space group P6_3/mmc), bcc Mo (space group Im-3m), trigonal Se (space group P3_121) and O₂ molecules.", "Magnetism: no moments survive from a start with parallel spins.", "Band gap (r²SCAN): 4.16 eV, direct, at Γ. The valence bands are as high at a point near k = (0.01, 0.17, −0.05), to within 0.01 eV. Here k is in the reciprocal axes of the conventional cell."]}, "run_times": {"this_calculation": ["The learned potential PET-MAD, first guess at the structure, which DFT may not use (22 atoms): 18 s on 4 vCPUs (AMD EPYC).", "r²SCAN single point (22 atoms, 36 k-points, spin-polarised): 33 s on 4 vCPUs (AMD EPYC).", "r²SCAN single point (22 atoms, 126 k-points): 12 s on 16 vCPUs (AMD EPYC).", "r²SCAN relaxation (22 atoms, 36 k-points, 6 steps): 14 s on 16 vCPUs (AMD EPYC).", "r²SCAN single point with band energies (22 atoms, 36 k-points, bands at 94 k-points): 38 s on 16 vCPUs (Intel Xeon).", "r²SCAN single point with band energies, 2 runs (22 atoms, 36 k-points): 16 s (bands at 8 k-points) and 17 s (bands at 12 k-points) on 4 vCPUs (AMD EPYC).", "Together these used 23 vCPU-minutes."]}}